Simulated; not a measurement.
{"formula": "C2H10F10N2Np2", "space_group": "C2/c", "property": "electronic permittivity and Born charges", "method": {"name": "HSE06 perturbation theory, with the ions held, on the structure from r²SCAN+rVV10, in its magnetic order", "program": "dft", "known_error": "In our tests of HSE06 on 15 magnetic insulators, beside four in which it gave no value or didn't finish, the electronic permittivity was typically 6% from the measured one, and no crystal's mean error was much over 10%, except in two compounds of Eu, whose values were 20 and 51% too high, but no tested crystal was molecular or hydrogen-bonded or was made of layers or chains."}, "notes": ["The indices and the reflectance, at normal incidence, hold well below the gap and above the vibrations, and the polarisability is by Clausius and Mossotti's relation. A single permittivity is a mean over directions, and the single index and the reflectance follow from the mean electronic permittivity. The principal indices are listed lowest first, and the birefringence is their spread.", "Tensors have x along a and y in the plane of a and b, and a Born tensor is that of the atom at its site's listed position, with a row for each direction of the field. An element's sites are numbered in the structure's order.", "The structure's stability wasn't tested in HSE06.", "The values leave out spin–orbit coupling.", "The remaining notes are on the crystal's structure and ground state.", "A partly filled 5f shell has several states in r²SCAN, and a calculation can end in one that is up to 0.1 eV per atom above the lowest, with another gap and another ranking of the magnetic orders.", "The ground state's moments on neptunium are the spins alone, without the orbital moments that spin–orbit coupling brings. The real moments on neptunium, and their order, may be quite different, or they may vanish.", "r²SCAN puts the filled 5f levels of neptunium too high and the empty ones too low, so the real gap may be much wider than r²SCAN's, as it was by 1.5 to 2 eV in our tests of three dioxides.", "With spin–orbit coupling a gap in r²SCAN+rVV10 is usually too narrow, so it needn't be nearer the real one than the gap without.", "r²SCAN+rVV10 can choose the wrong magnetic order, or give one to a crystal that really has none."], "caution": "Some of these results are doubtful; see the notes after them.", "values": {"electronic_permittivity": 2.56, "refractive_index": 1.6, "principal_refractive_indices": [1.576, 1.608, 1.615], "birefringence": 0.039, "reflectance_below_the_gap": 0.053, "electronic_polarisability_Å3_per_formula_unit": 19.7, "electronic_permittivity_tensor": [[2.48, 0, 0.01], [0, 2.59, 0], [0.01, 0, 2.61]], "born_charges_e": [{"site": "N", "mean": -0.63, "tensor": [[-0.7, 0, -0.08], [0.01, -0.67, -0.04], [0, -0.02, -0.51]]}, {"site": "H1", "mean": 0.58, "tensor": [[0.86, -0.37, 0.35], [-0.33, 0.45, -0.2], [0.26, -0.17, 0.45]]}, {"site": "H2", "mean": 0.07, "tensor": [[0.12, 0.01, 0.06], [0.03, 0.02, 0.01], [0.08, 0.05, 0.08]]}, {"site": "H3", "mean": 0.09, "tensor": [[0.15, -0.06, 0], [-0.03, 0.04, 0.02], [-0.04, 0.03, 0.09]]}, {"site": "H4", "mean": 0.5, "tensor": [[0.41, 0.2, 0.21], [0.11, 0.66, 0.34], [0.11, 0.23, 0.43]]}, {"site": "H5", "mean": 0.52, "tensor": [[0.72, -0.12, -0.35], [-0.05, 0.33, 0.12], [-0.28, 0.13, 0.52]]}, {"site": "Np", "mean": 5.34, "tensor": [[4.6, -0.09, -0.05], [-0.3, 5.58, 0.2], [0.03, 0.33, 5.82]]}, {"site": "C", "mean": 0.29, "tensor": [[0.22, 0.16, -0.09], [0.13, 0.49, -0.14], [-0.06, -0.09, 0.16]]}, {"site": "F1", "mean": -1.37, "tensor": [[-2.21, -0.04, -0.22], [-0.1, -1.06, 0.08], [-0.22, 0.03, -0.85]]}, {"site": "F2", "mean": -1.37, "tensor": [[-1.39, 0.37, 0.15], [0.39, -1.69, 0.34], [0.05, 0.36, -1.02]]}, {"site": "F3", "mean": -1.3, "tensor": [[-1.09, 0.05, 0.28], [0.07, -1.23, -0.66], [0.31, -0.67, -1.57]]}, {"site": "F4", "mean": -1.33, "tensor": [[-1.01, 0.12, -0.27], [0.14, -1.99, 0.45], [-0.3, 0.54, -0.98]]}, {"site": "F5", "mean": -1.4, "tensor": [[-0.67, -0.11, 0], [-0.13, -0.93, -0.68], [0.05, -0.48, -2.61]]}]}, "structure": {"cell": {"a": 15.838, "b": 6.964, "c": 8.74, "beta": 89.89}, "sites": [["N", "8f", 0.0444, 0.2482, 0.4868], ["H", "8f", -0.0011, 0.31, 0.4167], ["H", "8f", 0.0438, 0.1119, 0.8725], ["H", "8f", 0.0617, 0.0158, 0.634], ["H", "8f", 0.0614, 0.3489, 0.5672], ["H", "8f", 0.0972, 0.2177, 0.4223], ["Np", "8f", 0.2197, 0.4157, 0.1674], ["C", "8f", 0.0118, 0.0721, 0.561], ["F", "8f", 0.08, 0.4259, 0.1691], ["F", "8f", 0.1689, 0.1168, 0.2893], ["F", "8f", 0.1757, 0.1787, 0.9977], ["F", "8f", 0.18, 0.2717, 0.7047], ["F", "8f", 0.1976, 0.4515, 0.4279]], "relaxed_in": "r²SCAN+rVV10", "starting_structure": "a measured one from the Crystallography Open Database"}, "ground_state": {"method": "r²SCAN+rVV10", "program": "dft", "energy_above_hull_meV_per_atom": 31, "magnetic_order": "ferromagnetic", "kind_of_order_is_decided_in_this_method": false}, "notes_on_the_results": {"notes": ["Light that passes straight through the layers has indices of 1.608 and 1.615, which differ by 0.006.", "Where the gap without exact exchange is narrow or closed, as it is here, HSE06's electronic permittivity can be far off.", "The remaining notes are on the crystal's structure and ground state.", "The magnetic order is undecided, since the lowest states are too close to rank with confidence."]}, "run_times": {"this_property": ["HSE06 single point (52 atoms, 24 k-points, spin-polarised): 26 min on 16 vCPUs (AMD EPYC).", "HSE06 DFPT permittivity and Born charges with their ground state (52 atoms, 24 k-points, spin-polarised): 3.0 h on 32 vCPUs (Intel Xeon).", "Together these used 103 vCPU-hours."]}}